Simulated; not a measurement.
{"formula": "SrCaRu2O8", "space_group": "P-3m1", "property": "refractive index and optical absorption", "method": {"name": "r²SCAN by independent particles, moved to HSE06's gap, without excitons, local fields, phonons or spin–orbit coupling", "program": "dft", "known_error": "We have no test on magnets, and in our tests on 54 other crystals with direct gaps over 1.2 eV, it missed the refractive index measured below the gap by 3% on average."}, "notes": ["The onsets share the error of HSE06's gap. In our one test on a magnet of a 4d or 5d metal HSE06's gap was about 2 eV wider than the measured one, and in 44 magnetic insulators of 3d metals it missed by 0.7 eV on average.", "The remaining notes are on the crystal's structure and ground state.", "r²SCAN can choose the wrong magnetic order, or give one to a crystal that really has none."], "caution": "Some of these results are doubtful; see the notes after them.", "structure": {"cell": {"a": 5.808, "c": 7.255}, "sites": [["Sr", "1a", 0, 0, 0], ["Ca", "1b", 0, 0, 0.5], ["Ru", "2d", "1/3", "2/3", 0.2065], ["O", "2d", "1/3", "2/3", 0.9658], ["O", "6i", 0.1643, 0.8357, 0.2762]], "relaxed_in": "r²SCAN", "starting_structure": "a calculated one from the Alexandria database"}, "values": {"refractive_index_at_long_wavelengths": 1.97, "electronic_permittivity": 3.88, "refractive_index_at_589_nm": 2.09, "refractive_index_at_589_nm_by_polarisation": {"across c": 2.12, "along c": 2.04}, "birefringence_at_long_wavelengths": 0.043, "birefringence_at_589_nm": 0.101, "abbe_number": null, "onset_of_direct_absorption_at_1_per_μm_eV": 2.62, "onset_above_band_gap_eV": 0.11, "onset_of_direct_absorption_at_10_per_μm_eV": 2.78, "direct_absorption_at_589_nm_per_μm": 0, "efficiency_of_an_ideal_solar_cell_0.5_μm_thick_by_direct_absorption_percent": 9.4}, "ground_state": {"method": "r²SCAN", "program": "dft", "energy_above_hull_meV_per_atom": 104, "magnetic_order": "antiferromagnetic"}, "notes_on_the_results": {"notes": ["Every transition is moved up by 1.31 eV, which makes the least direct gap 2.52 eV, as in HSE06. That is also its band gap, to within 0.02 eV.", "The transition across r²SCAN's least direct gap is forbidden or nearly so: its Kane energy 2|p|²/m is under 0.01 eV. The first transition at that point whose mean Kane energy is 1 eV or more lies 2.21 eV higher.", "The polarisations' onsets lie close together: their spread, from where one reaches 1 per μm to where all do, is 0.02 eV.", "Up to 10 eV, the mean ε₂, smoothed by 0.1 eV, has 6 peaks, of which the lowest in energy and the most prominent are 2.0 at 2.8 eV, 6.8 at 5.0 eV, 6.0 at 6.4 eV and 4.4 at 8.8 eV.", "The mean index rises by 0.2160 from 656 to 486 nm, for an Abbe number of 5.0, which doesn't count, since the crystal absorbs at or near those wavelengths.", "Sunlight (AM1.5G) offers 6.0 mA/cm² above the band gap of 2.51 eV, of which a film 500 nm thick on a mirror, with no reflection at its front, absorbs 4.6. With only the radiative loss of a perfect absorber with that gap, a film's efficiency would be 9.4%. That is as uncertain as the absorption near the edge.", "The shift exceeds the gap that it corrects, so the strength of the absorption near the edge is uncertain. Where that absorption is strong, the index is uncertain too, even at long wavelengths. In a magnet one shift for all transitions is crude, and those within an ion's own shell, which colour many such crystals, are missing.", "The order of its spins splits polarisations that the given structure makes alike, so the spread of the onsets is unsure, and the birefringence may owe something to that order.", "The remaining notes are on the crystal's structure and ground state.", "Without a U, the gap in r²SCAN of a compound with moments on an open d shell can be several times too narrow.", "The ground state leaves out spin–orbit coupling, which is strong on Ru, and can change or remove the moments, and with them the order and any gap."]}, "run_times": {"this_property": ["HSE06 single point with band energies (24 atoms, 18 k-points, bands at 9 k-points, spin-polarised): 79 s on 16 vCPUs (AMD EPYC).", "r²SCAN single point with independent-particle optics (24 atoms, 120 k-points, 225 bands, k·p interpolation between the k-points, spin-polarised): 99 s on 16 vCPUs (AMD EPYC).", "r²SCAN single point with independent-particle optics (24 atoms, 120 k-points, 1 k-point for the optics, 73 empty bands, spin-polarised): 67 s on 16 vCPUs (AMD EPYC).", "Together these used 65 vCPU-minutes."]}}